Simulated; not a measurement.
{"material": "amorphous Al₀.₆Nb₀.₄O₁.₉ on 4H-SiC", "family": "amorphous insulators on GaN and silicon carbide", "design": {"channel": "4H-SiC", "host": "Al", "guest": "Nb", "share": 0.4, "nitrogen": 0}, "what": "one cell of amorphous Al₀.₆Nb₀.₄O₁.₉", "formula": "Al23Nb15O72", "method": "Quenched from the melt with the learned potential PET-MAD, which also gave the vibrations, and relaxed with its cell in r²SCAN (our DFT code). The gap with vibrations is from one snapshot, so its difference from the gap at rest is noisy. A gap is at Γ. It passes over one filled level for every 20 anions, and up to as many empty ones that are spread over fewer than ten atoms. The number of empty levels that are passed over is 4 in r²SCAN, 4 in HSE06, and in dielectric-dependent PBE0 4 at rest and 3 in the snapshot. So those four gaps may not all end on the same level. With 3 empty levels passed over in each, and the same filled ones, the gaps would be 3.86, 4.96, 6.20 and 5.91 eV. Our DFT code is version 0.2.0, and VASP is version 6.6.1, in our patched build r10. PET-MAD gives forces in two ways, as the gradient of its energy and by a quicker direct prediction, which needn't agree with it. This cell was quenched with the gradient, and the glasses in the method's own check against measurements with the direct forces. The optical permittivity is from r²SCAN in VASP.", "check_against_measurements": {"summary": "Barriers for holes were compared with 18 photoemission values from three groups, mostly of simple oxides on GaN. A change of insulator within one group's values was 0.63 eV off, against 1.03 eV for predicting no change, but among the metal oxides alone it was hardly better than predicting no change. Barriers for electrons failed the same check (1.6 eV off, no better than no change), and oxynitrides, the interface's own dipole and the other properties are unchecked.", "properties": {"barrier for holes": {"bar": "missed, with an error in a change of 0.63 eV, where 0.5 was allowed and predicting no change gives 1.03", "least_change_taken_as_resolved": "0.65 eV"}}, "failed": {"barrier for electrons": "an error in a change of 1.63 eV, against a bar of 0.50 and 1.60 for predicting no change"}}, "known_limit": "Against 12 measured cases on GaN and SiC, ten of this method's conduction edges were within about 0.8 eV, as often high as low. MgO's was about 3 eV too low, and that of an oxide of Al and Ti 1.5 eV too high. So a change in the barrier for electrons between insulators was no better than predicting none.", "caveats": ["By our own rule, a cell is partly crystallised if its cations' strongest Bragg peak is over half a perfect crystal's. Glassy ones have 0.15 to 0.4 of it, and some lie between.", "The hybrid's gaps of these glasses can miss those of real films by about 2 eV either way. Silica's is 9.9 eV against a measured 8.9 (Afanas'ev and Stesmans, 2000), and MgO's barriers on GaN are 2.3 eV for holes and 0.1 for electrons, against a measured 1.2 and 2.8 (Supardan and colleagues, 2019)."], "quench_ps": 13.8, "partly_crystallised": false, "density_g_cm3": 3.536, "optical_permittivity_zz": 3.345, "gap_ev": {"r2scan": 3.932, "hse06": 5.048, "dielectric_dependent_pbe0": 6.285, "dielectric_dependent_pbe0_with_vibrations": 5.906}, "cations": {"Al": {"anions_around": 4.391, "median_bond_angstrom": 1.805}, "Nb": {"anions_around": 5.533, "median_bond_angstrom": 1.965}}, "largest_force_left_ev_angstrom": 0.054, "structure_from_learned_potential": {"lattice_angstrom": [[11.435, 0.0, 0.0], [0.0, 11.435, 0.0], [0.0, 0.0, 11.435]], "sites_fractional": [["O", 0.2175, 0.813, 0.644], ["Nb", 0.6063, 0.0269, 0.1713], ["O", 0.1595, 0.3718, 0.2031], ["O", 0.6305, 0.6368, 0.1394], ["O", 0.6969, 0.4065, 0.4818], ["Nb", 0.6557, 0.4009, 0.8667], ["Nb", 0.3015, 0.4247, 0.0629], ["Nb", 0.063, 0.8062, 0.3012], ["Al", 0.3421, 0.9111, 0.2436], ["O", 0.3803, 0.809, 0.1262], ["Al", 0.4896, 0.9377, 0.4314], ["O", 0.5922, 0.6248, 0.5736], ["O", 0.6436, 0.4202, 0.6856], ["O", 0.3287, 0.5317, 0.1828], ["O", 0.3149, 0.0564, 0.1823], ["O", 0.3274, 0.6469, 0.5235], ["Al", 0.4228, 0.2931, 0.7197], ["O", 0.5257, 0.1453, 0.2507], ["O", 0.6811, 0.7849, 0.3262], ["O", 0.988, 0.2384, 0.6182], ["Al", 0.7121, 0.5267, 0.5937], ["Al", 0.3274, 0.8601, 0.7603], ["Al", 0.3353, 0.3251, 0.4896], ["O", 0.9656, 0.2689, 0.3382], ["O", 0.0191, 0.4446, 0.7269], ["O", 0.903, 0.155, 0.1233], ["O", 0.442, 0.9418, 0.8472], ["Al", 0.889, 0.5018, 0.8095], ["O", 0.797, 0.5895, 0.7128], ["O", 0.7703, 0.5577, 0.9202], ["O", 0.7222, 0.1937, 0.5935], ["Al", 0.9719, 0.6394, 0.035], ["O", 0.2057, 0.6894, 0.3155], ["O", 0.6549, 0.0447, 0.7858], ["O", 0.8671, 0.0182, 0.6866], ["Nb", 0.1354, 0.2817, 0.3258], ["O", 0.8353, 0.9599, 0.9725], ["Al", 0.6269, 0.3091, 0.5807], ["O", 0.3774, 0.1598, 0.7893], ["O", 0.6056, 0.0245, 0.4757], ["Al", 0.3816, 0.1871, 0.2302], ["O", 0.571, 0.5778, 0.8356], ["O", 0.1521, 0.3627, 0.4732], ["O", 0.7958, 0.6232, 0.4919], ["Nb", 0.7546, 0.041, 0.5488], ["Al", 0.755, 0.8309, 0.0083], ["Al", 0.7055, 0.66, 0.8219], ["Al", 0.16, 0.0351, 0.1543], ["O", 0.4771, 0.2834, 0.569], ["O", 0.8976, 0.1338, 0.8648], ["O", 0.7536, 0.8616, 0.5671], ["Nb", 0.5163, 0.0794, 0.8615], ["O", 0.0952, 0.7156, 0.0853], ["Al", 0.7989, 0.0098, 0.8276], ["Nb", 0.8128, 0.3613, 0.3671], ["O", 0.1897, 0.886, 0.1955], ["O", 0.5185, 0.8151, 0.5179], ["O", 0.7514, 0.027, 0.2243], ["O", 0.4699, 0.6845, 0.3118], ["O", 0.5543, 0.2713, 0.8234], ["O", 0.0884, 0.0398, 0.0251], ["O", 0.4164, 0.7238, 0.7391], ["O", 0.3705, 0.4527, 0.413], ["Nb", 0.909, 0.1043, 0.2749], ["Al", 0.0317, 0.3773, 0.5823], ["O", 0.6659, 0.4054, 0.0324], ["O", 0.9312, 0.4443, 0.4774], ["O", 0.9629, 0.6841, 0.338], ["O", 0.6306, 0.8639, 0.0993], ["O", 0.8406, 0.717, 0.0632], ["Nb", 0.2349, 0.1189, 0.6723], ["O", 0.8663, 0.0479, 0.4382], ["Al", 0.9669, 0.1381, 0.7258], ["Nb", 0.3983, 0.5686, 0.8332], ["O", 0.1752, 0.0694, 0.5321], ["O", 0.0693, 0.6141, 0.5566], ["Nb", 0.7533, 0.5392, 0.0982], ["O", 0.3064, 0.2326, 0.3604], ["O", 0.4001, 0.445, 0.7345], ["O", 0.8071, 0.3649, 0.8335], ["O", 0.2415, 0.8474, 0.8949], ["Nb", 0.2461, 0.7699, 0.0344], ["O", 0.1117, 0.0961, 0.7692], ["O", 0.3359, 0.9278, 0.4068], ["Al", 0.9504, 0.6009, 0.4674], ["O", 0.5688, 0.0894, 0.0176], ["Nb", 0.6838, 0.7508, 0.4795], ["O", 0.1066, 0.8638, 0.44], ["O", 0.7646, 0.2179, 0.3243], ["O", 0.2261, 0.5889, 0.7527], ["O", 0.9167, 0.5164, 0.1067], ["O", 0.3342, 0.9807, 0.6522], ["Al", 0.5691, 0.7624, 0.2102], ["Al", 0.2278, 0.9204, 0.5249], ["Nb", 0.338, 0.5978, 0.3408], ["Al", 0.198, 0.6624, 0.6151], ["O", 0.4281, 0.4542, 0.9602], ["Al", 0.4556, 0.6949, 0.5903], ["O", 0.3057, 0.6351, 0.9678], ["O", 0.5054, 0.916, 0.2726], ["O", 0.3564, 0.2824, 0.1135], ["O", 0.7174, 0.8031, 0.8608], ["O", 0.9992, 0.586, 0.8909], ["O", 0.2774, 0.2783, 0.6334], ["Al", 0.945, 0.0742, 0.9992], ["O", 0.0977, 0.1217, 0.2667], ["O", 0.9675, 0.9393, 0.2524], ["Al", 0.1195, 0.5083, 0.8289], ["O", 0.7615, 0.4583, 0.2537], ["O", 0.1871, 0.4276, 0.9423]]}, "structure_after_r2scan": {"lattice_angstrom": [[11.298, 0.145, -0.093], [0.145, 11.776, 0.0], [-0.093, 0.0, 11.176]], "sites_fractional": [["O", 0.2149, 0.8151, 0.6499], ["Nb", 0.609, 0.0211, 0.1724], ["O", 0.1562, 0.3632, 0.1961], ["O", 0.623, 0.6416, 0.1281], ["O", 0.6948, 0.4076, 0.4783], ["Nb", 0.6605, 0.3956, 0.8666], ["Nb", 0.303, 0.4183, 0.0677], ["Nb", 0.0649, 0.8043, 0.2967], ["Al", 0.3454, 0.9128, 0.2465], ["O", 0.3919, 0.8021, 0.1376], ["Al", 0.4868, 0.9402, 0.4398], ["O", 0.596, 0.6312, 0.5781], ["O", 0.6461, 0.4239, 0.6844], ["O", 0.322, 0.5243, 0.1894], ["O", 0.3158, 0.054, 0.1819], ["O", 0.3296, 0.6542, 0.5259], ["Al", 0.4238, 0.2911, 0.7231], ["O", 0.529, 0.1399, 0.2494], ["O", 0.6773, 0.7804, 0.3197], ["O", 0.9849, 0.243, 0.6193], ["Al", 0.7124, 0.527, 0.5877], ["Al", 0.328, 0.8589, 0.7672], ["Al", 0.3324, 0.3271, 0.4903], ["O", 0.9643, 0.2654, 0.3408], ["O", 0.023, 0.4463, 0.7242], ["O", 0.892, 0.1507, 0.1217], ["O", 0.4455, 0.9404, 0.8523], ["Al", 0.8915, 0.5004, 0.8109], ["O", 0.7991, 0.5848, 0.7092], ["O", 0.7736, 0.5552, 0.9187], ["O", 0.7233, 0.1972, 0.593], ["Al", 0.9718, 0.6429, 0.0371], ["O", 0.2102, 0.6943, 0.3096], ["O", 0.6551, 0.0366, 0.7663], ["O", 0.8743, 0.0217, 0.6829], ["Nb", 0.1339, 0.2773, 0.3224], ["O", 0.8313, 0.9545, 0.9646], ["Al", 0.6283, 0.3135, 0.5807], ["O", 0.3817, 0.158, 0.7897], ["O", 0.5934, 0.0323, 0.4879], ["Al", 0.3826, 0.1813, 0.2289], ["O", 0.569, 0.5705, 0.8358], ["O", 0.1523, 0.3593, 0.4715], ["O", 0.7949, 0.6219, 0.4854], ["Nb", 0.7485, 0.0452, 0.5522], ["Al", 0.7488, 0.8286, 0.0005], ["Al", 0.7009, 0.6519, 0.8174], ["Al", 0.1594, 0.0312, 0.1529], ["O", 0.4777, 0.287, 0.5698], ["O", 0.8895, 0.1343, 0.8656], ["O", 0.7591, 0.8676, 0.5525], ["Nb", 0.5198, 0.0725, 0.8559], ["O", 0.092, 0.7222, 0.0894], ["Al", 0.8, 0.0148, 0.8215], ["Nb", 0.8104, 0.3606, 0.3614], ["O", 0.1953, 0.8864, 0.1925], ["O", 0.521, 0.8182, 0.5222], ["O", 0.7546, 0.0202, 0.2308], ["O", 0.4751, 0.6748, 0.317], ["O", 0.5618, 0.2689, 0.8214], ["O", 0.0844, 0.0366, 0.0219], ["O", 0.417, 0.7246, 0.7463], ["O", 0.3666, 0.4557, 0.4232], ["Nb", 0.9109, 0.1023, 0.2764], ["Al", 0.0307, 0.3753, 0.5802], ["O", 0.6692, 0.4118, 0.0331], ["O", 0.9328, 0.4472, 0.4727], ["O", 0.9639, 0.6888, 0.3337], ["O", 0.6264, 0.8655, 0.096], ["O", 0.8379, 0.719, 0.0609], ["Nb", 0.2333, 0.1202, 0.6731], ["O", 0.8595, 0.0571, 0.4377], ["Al", 0.9646, 0.1439, 0.7268], ["Nb", 0.3979, 0.5641, 0.8379], ["O", 0.1673, 0.0675, 0.5334], ["O", 0.0709, 0.6205, 0.5526], ["Nb", 0.7528, 0.5468, 0.0978], ["O", 0.309, 0.2329, 0.36], ["O", 0.3952, 0.4383, 0.7433], ["O", 0.8164, 0.3654, 0.8358], ["O", 0.2451, 0.8476, 0.9057], ["Nb", 0.2489, 0.7669, 0.0438], ["O", 0.1121, 0.1056, 0.7753], ["O", 0.3328, 0.9291, 0.411], ["Al", 0.9508, 0.6, 0.4614], ["O", 0.579, 0.0857, 0.0122], ["Nb", 0.6861, 0.7526, 0.4766], ["O", 0.1071, 0.8608, 0.4395], ["O", 0.7595, 0.2256, 0.3122], ["O", 0.2278, 0.5929, 0.7534], ["O", 0.9195, 0.5256, 0.1132], ["O", 0.3297, 0.9792, 0.6577], ["Al", 0.5566, 0.7622, 0.2023], ["Al", 0.2233, 0.9214, 0.5296], ["Nb", 0.3407, 0.5973, 0.3459], ["Al", 0.1978, 0.6696, 0.6157], ["O", 0.4309, 0.4557, 0.9701], ["Al", 0.4589, 0.7019, 0.5952], ["O", 0.3074, 0.6362, 0.9736], ["O", 0.5066, 0.919, 0.2794], ["O", 0.3598, 0.2761, 0.1108], ["O", 0.7051, 0.7907, 0.8558], ["O", 0.0019, 0.5853, 0.8921], ["O", 0.2765, 0.2741, 0.6348], ["Al", 0.9384, 0.0682, 0.0002], ["O", 0.1, 0.1211, 0.2657], ["O", 0.9743, 0.9443, 0.2488], ["Al", 0.1227, 0.5114, 0.8263], ["O", 0.7578, 0.4638, 0.2524], ["O", 0.1924, 0.4291, 0.9392]]}, "run_times": ["r²SCAN and HSE06 on the channel's crystal in our DFT code (8 atoms): 8 s on 16 vCPUs (Intel Xeon).", "melt and quench of the insulator on the channel with PET-MAD, 10 runs (284 atoms): 1,084 to 2,249 s each on 16 vCPUs (AMD EPYC).", "r²SCAN relaxation of the stack in our DFT code, 10 runs (380 atoms): 243 to 581 s each on 16 vCPUs (Intel Xeon).", "melt, quench and vibrations of the glass with PET-MAD, on its energy's gradient, 6 runs (110 atoms): 4,054 to 4,277 s each on 4 vCPUs (AMD EPYC).", "r²SCAN relaxation of the glass in our DFT code, 6 runs (110 atoms): 140 to 361 s each on 16 vCPUs (AMD EPYC, Intel Xeon).", "levels of the glass in our DFT code, once with HSE06 and twice with dielectric-dependent PBE0, 6 runs (110 atoms): 184 to 586 s each on 16 vCPUs (AMD EPYC, Intel Xeon)."]}